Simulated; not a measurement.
{"formula": "Ba2InSbO", "space_group": "P2_1/m", "property": "Mössbauer parameters", "of": {"nucleus": "121Sb"}, "method": {"name": "r²SCAN+rVV10", "program": "dft", "known_error": "In our tests its isomer shifts missed 16 measured ones by 0.5 mm/s on average, and its quadrupole couplings missed 83 measured ones of various elements, three of them Sb's, by 10% in the median."}, "notes": ["The parameters are for atoms at rest. Velocities are for the γ ray of 37.13 keV. The coupling is eQVzz, for the ground level's tabulated quadrupole moment Q of −543 mb (Stone, IAEA, INDC(NDS)-0833, 2021).", "The isomer shift is against InSb, from the density at the nucleus by a straight line that is fitted to the measured shifts of 16 sites. In our tests that line put InSb itself at +0.47 mm/s, and not at zero. How well it ranks similar crystals hasn't been tested.", "Spin–orbit coupling is left out, which can move the gradients at and beside In and Sb. In our tests it moved some heavy elements' by next to nothing, and Bi's in Bi₂Se₃ by over half.", "The remaining notes are on the crystal's structure and ground state.", "The gap of an oxide of Zn, Cd, In or tetravalent Sn in r²SCAN+rVV10 is often half the real one."], "values": {"sites": {"Sb": {"isomer_shift_mm_per_s": 0.79, "quadrupole_coupling_mm_per_s": 6.94, "Vzz_1e21_V_per_m2": -15.8, "asymmetry": 0.08, "Vzz_axis": "at 89° to its shortest bond (to In)"}}}, "structure": {"cell": {"a": 7.034, "b": 4.582, "c": 10.242, "beta": 104.78}, "sites": [["Ba", "2e", 0.1768, 0.25, 0.395], ["Ba", "2e", 0.7092, 0.25, 0.9151], ["In", "2e", 0.6479, 0.25, 0.3285], ["Sb", "2e", 0.1793, 0.25, 0.7939], ["O", "2e", 0.3454, 0.25, 0.212]], "relaxed_in": "r²SCAN+rVV10", "starting_structure": "a calculated one from the Alexandria database"}, "ground_state": {"method": "r²SCAN+rVV10", "program": "dft", "energy_above_hull_meV_per_atom": 45, "magnetic_order": "none"}, "notes_on_the_results": {"notes": ["By Löwdin's projections, Sb's valence shell holds 1.52 s and 3.82 p electrons, of which the p orbital along the axis of Vzz holds 1.40 electrons, and the two across it 1.21 each on average. These counts move charge from anions to cations, so they compare only between sites with like neighbours, and to about 0.03 electron. In our tests an imbalance of under 0.2 electron followed the gradient poorly. In a few test crystals an s electron was worth about −19 mm/s of shift, and a p electron +1."]}, "run_times": {"this_property": ["r²SCAN+rVV10 single point with electric field gradients (10 atoms, 120 k-points): 10 s on 16 vCPUs (AMD EPYC).", "r²SCAN+rVV10 single point (10 atoms, 120 k-points): 13 s on 16 vCPUs (AMD EPYC).", "Together these used 6.1 vCPU-minutes."]}}